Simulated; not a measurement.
{"formula": "YAl", "space_group": "Pbcm", "property": "electric field gradients and quadrupole couplings", "method": {"name": "r²SCAN", "program": "dft", "known_error": "In our tests on 74 crystals, 83 quadrupole couplings of various elements lay typically 10% from the measured ones, and within 25% four times in five, though small ones can be far off."}, "notes": ["The gradients are for atoms at rest. Vzz is the tensor's principal value of largest size. A coupling is the size of eQVzz/h, for the isotope's tabulated quadrupole moment Q (Stone, IAEA, INDC(NDS)-0833, 2021). A site's number counts its element's sites in the structure's order."], "caution": "Some of these results are doubtful; see the notes after them.", "values": {"sites": {"Y1": {"Vzz_1e21_V_per_m2": 5.27, "asymmetry": 0.93}, "Y2": {"Vzz_1e21_V_per_m2": -5.3, "asymmetry": 0.96}, "Al1": {"Vzz_1e21_V_per_m2": 1.12, "asymmetry": 0.14, "Vzz_axis": "towards a neighbouring Al", "isotope": "27Al", "quadrupole_coupling_size_MHz": 3.98, "highest_NQR_line_MHz": 1.19}, "Al2": {"Vzz_1e21_V_per_m2": -1.66, "asymmetry": 0.27, "Vzz_axis": "at 83° to its shortest bond (to Al)", "isotope": "27Al", "quadrupole_coupling_size_MHz": 5.89, "highest_NQR_line_MHz": 1.74}}}, "structure": {"cell": {"a": 5.846, "b": 11.43, "c": 5.638}, "sites": [["Y", "4d", 0.0997, 0.1666, 0.25], ["Y", "4d", 0.3368, 0.4841, 0.25], ["Al", "4c", 0.5685, 0.25, 0], ["Al", "4d", 0.1631, 0.9004, 0.25]], "relaxed_in": "r²SCAN", "starting_structure": "a calculated one from the Alexandria database"}, "ground_state": {"method": "r²SCAN", "program": "dft", "energy_above_hull_meV_per_atom": 0, "magnetic_order": "none"}, "notes_on_the_results": {"notes": ["By Löwdin's projections, Al1's p orbital along the axis of Vzz holds 0.72 electrons, and the two across it 0.86 each on average; Al2's p orbital along the axis of Vzz holds 0.95 electrons, and the two across it 0.79 each on average. These counts move charge from anions to cations, so they compare only between sites with like neighbours, and to about 0.03 electron. In our tests an imbalance of under 0.2 electron followed the gradient poorly.", "At Y1 and Y2, a coarser mesh of k-points may change the gradient by up to a quarter, or by 0.04 × 10²¹ V/m² where it is small.", "Where the asymmetry is near 1, Vzz's sign and axis say little."]}, "run_times": {"this_property": ["r²SCAN single point with electric field gradients, 2 runs (16 atoms): 6 s (216 k-points) and 13 s (540 k-points) on 16 vCPUs (AMD EPYC).", "r²SCAN single point (16 atoms, 216 k-points): 12 s on 16 vCPUs (AMD EPYC).", "Together these used 8.3 vCPU-minutes."]}}